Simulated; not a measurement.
{"formula": "Ag4Au4Sb", "space_group": "I4/mmm", "property": "Mössbauer parameters", "of": {"nucleus": "197Au"}, "method": {"name": "r²SCAN", "program": "dft", "known_error": "Those of linear gold(I) were 11 to 38% too small, and those of square-planar gold(III) up to 1.9 mm/s off, most of all where the measured one is near zero."}, "notes": ["Spin–orbit coupling is left out, which can move the gradients at and beside Au and Sb. In our tests it moved some heavy elements' by next to nothing, and Bi's in Bi₂Se₃ by over half."], "values": {"sites": {"Au": {"isomer_shift_mm_per_s": null, "quadrupole_splitting_mm_per_s": -0.29, "Vzz_1e21_V_per_m2": -2.7, "asymmetry": 0.37, "Vzz_axis": "along c"}}}, "structure": {"cell": {"a": 8.724, "c": 4.312}, "sites": [["Ag", "8h", 0.3297, 0.3297, 0], ["Au", "8i", 0.3357, 0, 0], ["Sb", "2a", 0, 0, 0]], "relaxed_in": "r²SCAN", "starting_structure": "a calculated one from the Alexandria database"}, "ground_state": {"method": "r²SCAN", "program": "dft", "energy_above_hull_meV_per_atom": 62, "magnetic_order": "none"}, "notes_on_the_results": {"notes": ["The parameters are for atoms at rest. Velocities are for the γ ray of 77.3 keV. The splitting has the sign of eQVzz, for the ground level's tabulated quadrupole moment Q of +547 mb (Stone, IAEA, INDC(NDS)-0833, 2021).", "At Au the isomer shift comes out as +0.40 mm/s.", "At Au, a coarser mesh of k-points changes the quadrupole splitting by 0.02 mm/s.", "By Löwdin's projections in the DFT code, Au's d orbitals hold 9.78 electrons, and dxy + dx²−y² − (dxz + dyz)/2 − dz² is −0.02, with z along the axis of Vzz. These counts move charge from anions to cations, so they compare only between sites with like neighbours, and to about 0.03 electron. A positive imbalance makes Vzz more positive, but uneven p orbitals, which aren't counted, often outweigh it.", "The isomer shift is against a source in Pt, from the density at the nucleus by a straight line that is fitted to the measured shifts of 12 sites. It misses those by nearly a fifth of their range, so the shift isn't given as a value."]}, "run_times": {"this_property": ["r²SCAN single point with electric field gradients (9 atoms, 2,560 k-points): 98 s on 4 vCPUs (Intel Xeon).", "r²SCAN single point with electric field gradients on a coarser k-mesh as a check (9 atoms, 1,215 k-points): 78 s on 4 vCPUs (Intel Xeon).", "r²SCAN single point (9 atoms, 648 k-points): 31 s on 4 vCPUs (AMD EPYC).", "Together these used 14 vCPU-minutes."]}}